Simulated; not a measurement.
{"formula": "ScVTe2O8", "space_group": "P2_1/c", "property": "point defect", "of": {"defect": "Sb on Te's site", "site": ["Te", "4e", 0.2059, 0.6551, 0.0663]}, "method": {"name": "DD-RSH-CAM supercell at one k-point, with the atoms held where r²SCAN+rVV10 left them after a search in PBEsol, and corrected for its size", "program": "Our DFT code for the hybrid's energies, with VASP 6.6.1 for the search and the defect's orbitals, our DFT code for the band gap and the permittivities, and pydefect 0.10.1 for the correction", "known_error": "Seventeen donors' levels were 0.19 eV from measured ones on average, but the six deeper than 0.1 eV were 0.4 off and the worst 1.7. Those checks against measurement, and any on this hybrid's levels in the notes, took its energies from VASP, and weren't repeated with our DFT code's, which are used here."}, "notes": ["Only the nearest neighbours are listed, so longer bonds may be left out.", "The remaining notes are on the crystal's structure and ground state.", "In our tests on thirteen oxides of pentavalent V, the gap in r²SCAN was from 13% narrower than the measured one to 30% wider, and more often wider."], "caution": "Some of these results are doubtful; see the notes after them.", "structure": {"cell": {"a": 7.786, "b": 5.072, "c": 17.851, "beta": 112.03}, "sites": [["Sc", "4e", 0.0205, 0.2278, 0.1745], ["V", "4e", 0.2891, 0.2091, 0.4273], ["Te", "4e", 0.2059, 0.6551, 0.0663], ["Te", "4e", 0.3505, 0.7389, 0.2798], ["O", "4e", 0.0309, 0.0986, 0.5708], ["O", "4e", 0.1043, 0.0877, 0.904], ["O", "4e", 0.1152, 0.5641, 0.2521], ["O", "4e", 0.2426, 0.5656, 0.8614], ["O", "4e", 0.2621, 0.0359, 0.2156], ["O", "4e", 0.3424, 0.0926, 0.5295], ["O", "4e", 0.3633, 0.5705, 0.1763], ["O", "4e", 0.46, 0.1262, 0.919]], "relaxed_in": "r²SCAN+rVV10", "starting_structure": "a calculated one from the Materials Project"}, "values": {"host_band_gap_eV": 5.11, "stable_charges": [1, -1], "transition_levels": [{"charges": "+1/-1", "above_valence_band_eV": 1.99, "below_conduction_band_eV": 3.12}]}, "ground_state": {"method": "r²SCAN+rVV10", "program": "our DFT code", "energy_above_hull_meV_per_atom": 0, "magnetic_order": "none"}, "notes_on_the_results": {"notes": ["Charges from +1 to −1 were calculated, in a supercell of 96 atoms whose images lie 9.3 Å apart. There, at one mean-value k-point, away from Γ, VASP relaxed ten defect structures with PBEsol, and then, with r²SCAN+rVV10, the best at each charge that the defect held. A relaxation stops, often at its first step in the second functional, once it is predicted to gain under 4 meV more in the first or 8 meV in the second, and that gain is counted. One that runs out of steps may have up to 50 meV left. The size correction (after Kumagai and Oba) uses a static permittivity of 14 to 26 by axis. Of two sites it is on the one that is lowest at a charge of −1, by 0.45 eV in PBEsol. Its other charges were started only there, and on another site its levels may differ.", "VASP then ran DD-RSH-CAM on four of the defect's structures and on the perfect cell, with the atoms held. Those are the states that were stable in r²SCAN or might become so, and the hybrid hasn't tested any other charge. The valence-band top is the perfect cell's highest level, moved by r²SCAN's step from its k-point to the true top, and the gap of 5.1 eV is DD-RSH-CAM's by our DFT code. These values leave out spin–orbit coupling, which hardly changes the ground state's gap. DD-RSH-CAM's share of exact exchange falls from 100% at short range to 22% at long range, which is the inverse of the crystal's electronic permittivity, and is half way between at 0.4 Å. Where a band edge is made of d levels whose shell isn't full, DD-RSH-CAM's gap can be far too wide: by 1 to 3 eV in the monoxides from MnO to NiO (Liu et al., 2020, J. Phys.: Condens. Matter 32, 015502). In our tests it is 0.7 eV too wide in TiO₂, whose shell is empty, and in LiCoO₂, whose cobalt has no moment, it is 6.5 eV where HSE06 gives 4.2. Our DFT code then ran each of VASP's DD-RSH-CAM supercells again, with its own PAW files, starting from VASP's spins, and sought no other spin. The hybrid's energies and forces, the potentials for its size corrections and the perfect cell's levels are all our DFT code's. VASP's runs give only the shapes and heights of the defect's orbitals, which decide whether a state counts, and the atoms' shares of the spin.", "As the Fermi level rises through the gap, the defect's charge goes from +1 to −1. (+1/−1) lies 1.99 eV above the valence-band top and 3.12 eV below the conduction-band bottom. It takes more than one electron at once (negative U), and there the charge 0 lies 0.31 eV higher.", "Counting from the valence-band top, the study from r²SCAN+rVV10's energies, in HSE06's gap of 4.0 eV, has (+1/−1) at 1.50 eV. That puts (+1/−1) 2.49 eV below HSE06's conduction-band bottom.", "At a charge of −1, it has 3 O at 2.01 to 2.05 Å, where Te had 3 O at 1.90 to 1.93 Å. At a charge of +1, it has 6 O at 1.95 to 2.07 Å, where Te had 3 O at 1.90 to 1.93 Å, and 2 O atoms have moved 1.1 to 1.2 Å towards the defect's site.", "At a charge of +1, DD-RSH-CAM leaves a force of 2.3 eV/Å, net of any in the perfect cell, on an atom, so that state might gain up to some tenths of an eV by relaxing."]}, "run_times": {"this_property": ["Our DFT code, r²SCAN DFPT permittivity and Born charges with their ground state (48 atoms, 18 k-points, further k-points of its own for the field's response): 6 s on one H100 GPU.", "Our DFT code, RPA@r²SCAN dielectric matrix at one q-point with its ground state (48 atoms, 2 k-points, 2,726 empty bands, 100 eV screening cutoff): 4.8 min on 16 vCPUs (Intel Xeon).", "Our DFT code, DD-RSH-CAM single point (48 atoms, 8 k-points): 7.2 min on 16 vCPUs (Intel Xeon).", "Our DFT code, DD-RSH-CAM's screened stand-in single point with band energies (48 atoms, 8 k-points, bands at 4 k-points): 13 min on 16 vCPUs (Intel Xeon).", "Our DFT code, r²SCAN single point, 2 runs (48 atoms): 14 s (18 k-points) and 27 s (70 k-points) on 16 vCPUs (AMD EPYC).", "Our DFT code, r²SCAN single point with band energies, 3 runs (48 atoms, 18 k-points): from 30 s (bands at 42 k-points) to 32 s (bands at 33 k-points) on 16 vCPUs (AMD EPYC), summing to 92 s.", "Our DFT code, HSE06 single point with band energies (48 atoms, 8 k-points, bands at 4 k-points): 4.1 min on 16 vCPUs (AMD EPYC).", "Our DFT code, r²SCAN single point with band energies (48 atoms, 32 k-points, bands at 4 k-points): 28 s on 16 vCPUs (Intel Xeon).", "Our DFT code, r²SCAN DFPT Γ-point phonons, permittivity and Born charges with their ground state (48 atoms, 18 k-points, further k-points of its own for the field's response): 5.2 min on 16 vCPUs (Intel Xeon).", "pydefect, finite-size charge corrections, 23 runs: 2 to 8 s each on 4 vCPUs (AMD EPYC), summing to 80 s.", "Our DFT code, DD-RSH-CAM single point of a supercell, 5 runs (96 atoms, 1 k-point): from 12 min to 34 min (spin-polarised) on 4 vCPUs (Intel Xeon), summing to 1.8 h.", "Its runs, timed or not, include those on the perfect crystal, and the semilocal search for the defect's structures."]}}